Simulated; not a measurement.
{"series": "Films of RhBe (space group Pm-3m) with diffuse faces", "what_changes": "the face and the current's direction", "about": "These values are gathered from the members' own records, and the series may have further members that aren't given here. A pair of members is compared in the methods that have both. The methods disagree on it if two put it in opposite orders, each by more than any stated margin, and it's otherwise too close to tell if one is within that margin. Signs are counted likewise. A percentage is null where the mean size is within the margin. Agreement between methods doesn't show that they're right.", "quantities": [{"quantity": "the resistivity at 10 nm and 295 K, in µΩ cm", "methods_and_checks": ["Plane-wave PAW DFT, on perfect crystals, each at its functional's own 0 K lattice. Each film or square line is a flawless single crystal at 295 K, with the bulk's bands, and with walls that are assumed to scatter every electron diffusely. Grain boundaries, liners, surface states and confinement are left out, so the narrowest widths only show that model's limit. It's solved in the relaxation-time approximation, in which each state takes the transport time of the nearest patch of the Fermi surface in the bulk's full Boltzmann solution for scattering by phonons. A mean is over 192 evenly spread orientations, as for long grains in series. This model passed its lab check on elemental metals' films. With diffuse faces the main method differed from 16 measured rises in resistivity of thin single-crystal films, of 6 elemental metals and nearly all from one laboratory, by 39% on average (12 too low), where our limit for passing is 50%, and gave about half of the one magnet's. It differed from 12 less certain values by a factor of 1.5 on average. An earlier study of this model missed a stricter limit on more films. Lines are unchecked. No compound has a firm check. The indices count a conventional cell whose a, b and c are 2.76, 2.76 and 2.76 Å."], "members": [{"member": "(001), with the current along [100]", "r²SCAN": 8.51, "PBEsol": 8.35, "RPBE": 9.18, "r²SCAN with spin–orbit coupling": 9.06}, {"member": "(001), with the current at right angles to [100]", "r²SCAN": 8.51, "PBEsol": 8.35, "RPBE": 9.18, "r²SCAN with spin–orbit coupling": 9.06}, {"member": "(110), with the current along [001]", "r²SCAN": 8.42, "PBEsol": 8.28, "RPBE": 9.09, "r²SCAN with spin–orbit coupling": 8.94}, {"member": "(110), with the current at right angles to [001]", "r²SCAN": 8.89, "PBEsol": 8.76, "RPBE": 9.51, "r²SCAN with spin–orbit coupling": 9.38}, {"member": "(111), with the current along [10-1]", "r²SCAN": 8.8, "PBEsol": 8.65, "RPBE": 9.43, "r²SCAN with spin–orbit coupling": 9.32}, {"member": "(111), with the current at right angles to [10-1]", "r²SCAN": 8.8, "PBEsol": 8.65, "RPBE": 9.43, "r²SCAN with spin–orbit coupling": 9.32}], "agreement": {"margin": 0.09, "all methods": {"on_each_member's_sign": {"agree": 6, "disagree": 0}, "on_each_pair's_order": {"agree": 9, "disagree": 0, "too_close_to_tell": 6}}, "PBEsol against r²SCAN": {"on_each_member's_sign": {"agree": 6, "disagree": 0}, "on_each_pair's_order": {"agree": 9, "disagree": 0, "too_close_to_tell": 6}, "mean_difference": -0.148, "mean_absolute_difference_as_percent_of_the_mean_size": 1.7, "mean_absolute_difference_in_changes_between_members_as_percent_of_their_mean_size": 6.0}, "RPBE against r²SCAN": {"on_each_member's_sign": {"agree": 6, "disagree": 0}, "on_each_pair's_order": {"agree": 9, "disagree": 0, "too_close_to_tell": 6}, "mean_difference": 0.648, "mean_absolute_difference_as_percent_of_the_mean_size": 7.5, "mean_absolute_difference_in_changes_between_members_as_percent_of_their_mean_size": 11.7}, "r²SCAN with spin–orbit coupling against r²SCAN": {"on_each_member's_sign": {"agree": 6, "disagree": 0}, "on_each_pair's_order": {"agree": 9, "disagree": 0, "too_close_to_tell": 6}, "mean_difference": 0.525, "mean_absolute_difference_as_percent_of_the_mean_size": 6.1, "mean_absolute_difference_in_changes_between_members_as_percent_of_their_mean_size": 11.1}}}]}